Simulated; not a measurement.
{"formula": "C20H34N4O18U2", "space_group": "P-1", "property": "spin–orbit splittings at the band edges", "method": {"name": "r²SCAN with spin–orbit coupling", "program": "dft", "known_error": "In our tests on 11 semiconductors with no atom heavier than tellurium, r²SCAN's split-off energies were typically 5% under the measured ones (in Carrier and Wei, arXiv:cond-mat/0403409), while its gaps are usually too narrow, and its spin splittings have had only one test against measurement (Sakano et al., arXiv:1205.3005)."}, "notes": ["The bands, and so the gap, were made self-consistent with spin–orbit coupling, with no atom moved.", "The crystal has an inversion, which with time reversal keeps every level twofold, so no band's spins are split.", "Coordinates of k are in the reciprocal axes of the conventional cell.", "The remaining notes are on the crystal's structure and ground state.", "The gap in r²SCAN+rVV10 is typically 20 to 30% too narrow, by our tests.", "With spin–orbit coupling a gap in r²SCAN+rVV10 is usually too narrow, so it needn't be nearer the real one than the gap without."], "caution": "The crystal's structure or ground state is in some doubt; see the notes after the results.", "values": {"r²SCAN_gap_without_the_coupling_eV": 1.43, "r²SCAN_gap_with_the_coupling_eV": 1.23, "valence_top_at": "zone-boundary point k = (0.5, 0.5, 0.5)", "conduction_bottom_at": "zone-boundary point k = (0, 0.5, 0.5)", "valence_spin_splitting_meV": 0, "valence_spin_splitting_coefficient_α_eV_Å": 0, "conduction_spin_splitting_meV": 0, "conduction_spin_splitting_coefficient_α_eV_Å": 0}, "structure": {"cell": {"a": 8.542, "b": 8.451, "c": 10.515, "alpha": 72.65, "beta": 77.18, "gamma": 81.11}, "sites": [["N", "2i", 0.071, 0.1543, 0.1467], ["N", "2i", 0.2129, 0.0063, 0.7588], ["H", "2i", 0.0245, 0.1177, 0.3583], ["H", "2i", 0.0536, 0.2404, 0.8801], ["H", "2i", 0.0757, 0.6244, 0.8264], ["H", "2i", 0.0697, 0.6405, 0.5015], ["H", "2i", 0.1015, 0.0642, 0.7388], ["H", "2i", 0.1059, 0.7017, 0.9569], ["H", "2i", 0.1508, 0.9408, 0.972], ["H", "2i", 0.1961, 0.3599, 0.0224], ["H", "2i", 0.2009, 0.2111, 0.2768], ["H", "2i", 0.2137, 0.8387, 0.6504], ["H", "2i", 0.2527, 0.2893, 0.8164], ["H", "2i", 0.2308, 0.7117, 0.4921], ["H", "2i", 0.3122, 0.1658, 0.0552], ["H", "2i", 0.3354, 0.7679, 0.7746], ["H", "2i", 0.3522, -0.0143, 0.905], ["H", "2i", 0.4037, 0.165, 0.6789], ["H", "2i", 0.4146, 0.0062, 0.5994], ["U", "2i", 0.3164, 0.5627, 0.2821], ["C", "2i", 0.0809, 0.7396, 0.8539], ["C", "2i", 0.1267, 0.1175, 0.2747], ["C", "2i", 0.1774, 0.2042, 0.8977], ["C", "2i", 0.1952, 0.2263, 0.0321], ["C", "2i", 0.2186, 0.9476, 0.3166], ["C", "2i", 0.2182, 0.8294, 0.755], ["C", "2i", 0.2274, 0.0257, 0.8926], ["C", "2i", 0.2452, 0.2185, 0.5378], ["C", "2i", 0.3326, 0.0962, 0.6435], ["C", "2i", 0.4871, 0.5932, 0.9656], ["O", "2i", 0.0957, 0.2322, 0.5608], ["O", "2i", 0.1293, 0.5285, 0.2513], ["O", "2i", 0.1856, 0.6063, 0.5004], ["O", "2i", 0.2352, 0.8494, 0.2417], ["O", "2i", 0.2678, 0.911, 0.4261], ["O", "2i", 0.3383, 0.2988, 0.435], ["O", "2i", 0.408, 0.6823, 0.0385], ["O", "2i", 0.453, 0.3596, 0.1579], ["O", "2i", 0.4948, 0.4016, 0.6915]], "relaxed_in": "r²SCAN+rVV10", "starting_structure": "a measured one from the Crystallography Open Database"}, "ground_state": {"method": "r²SCAN+rVV10", "program": "dft", "energy_above_hull_meV_per_atom": 159, "magnetic_order": "none"}, "notes_on_the_results": {"notes": ["Without the coupling, neither edge is a threefold level that lies clear of the other bands, so no split-off energy is given.", "The remaining notes are on the crystal's structure and ground state.", "The ground state's band edges weren't searched for again with spin–orbit coupling, so its gap with that may be too wide."]}, "run_times": {"this_property": ["r²SCAN single point, 2 runs (78 atoms): 14 s (18 k-points) and 34 s (60 k-points) on 16 vCPUs (AMD EPYC).", "r²SCAN single point with band energies, 2 runs (78 atoms, 18 k-points): 32 s (bands at 45 k-points) and 39 s (bands at 70 k-points) on 16 vCPUs (AMD EPYC).", "r²SCAN+SOC single point with band energies (78 atoms, 18 k-points, with a search for the band edges over many further k-points): 52 s on 16 vCPUs (AMD EPYC).", "Together these used 46 vCPU-minutes."]}}